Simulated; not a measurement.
{"formula": "Zr3Cu2", "space_group": "P4/mmm", "property": "orbital make-up of the electronic states", "method": {"name": "r²SCAN, with Löwdin's projections of the states", "program": "our DFT code", "known_error": "In our tests on 61 crystals, our DFT code and VASP agreed within 0.05 eV on a centre and 1 point on a share nine times in ten, but another choice of orbitals often changes a share by 10 to 60% of itself, and typically moves a centre by 0.1 eV, or by 0.3 for an early metal's d and 0.7 for a metal's p."}, "notes": ["Our DFT code projects the states on free atoms' orbitals, made orthogonal by Löwdin's method, and our own script averages over energy, so counts and shares are approximate.", "A shell's centre is the mean energy of the middle 80% of its filled states, over all its element's atoms, and its marks are the means around their 10% and 90% points. Its count includes its share of the bonds, so a formally empty shell has one too.", "Energies are from the Fermi level, and states are counted down to −12 eV, or −17 for Zr 4d. A shell may have gaps between its marks, so its centre is a mean and needn't be a level. Weight in a distant band can pull a mark far out, and the centre too.", "Densities of states are of both spins, and are converged to about 5%, except beside narrow peaks and in dips. Those at the Fermi level are averaged over about 0.1 eV, so beside a steep edge they take in its tail.", "The rest of the states lies in shells that aren't named, such as most elements' outer s, or in no orbital, as between the atoms. Most metals' empty p shells aren't projected on, so their neighbours' counts and shares take in part of that weight.", "The remaining notes are on the crystal's structure and ground state.", "r²SCAN can give a metal moments that are too large, or that the real one lacks, and can choose the wrong order."], "caution": "The crystal's structure or ground state is in some doubt; see the notes after the results.", "values": {"filled_shells": {"Zr 4d": {"electrons_per_atom": 3.2, "centre_eV": -1.77, "lower_mark_eV": -4.2, "upper_mark_eV": -0.3}, "Cu 3d": {"electrons_per_atom": 9.6, "centre_eV": -3.41, "lower_mark_eV": -4.0, "upper_mark_eV": -2.5}}, "states_at_the_fermi_level_per_eV_per_atom": 0.64, "mean_states_per_eV_per_atom_in_ranges_from_the_fermi_level": {"−1.5 to 0 eV": 0.9, "−0.3 to 0 eV": 0.69, "0 to 0.3 eV": 0.8, "0 to 1.5 eV": 0.88}, "shares_at_the_fermi_level_percent": {"Zr 4d": 73, "Cu 3d": 6, "the rest": 21}, "states_at_the_fermi_level_per_eV_per_atom_of_its_element": {"Zr 4d": 0.77, "Cu 3d": 0.098}}, "structure": {"cell": {"a": 3.253, "c": 17.517}, "sites": [["Zr", "1a", 0, 0, 0], ["Zr", "1d", 0.5, 0.5, 0.5], ["Zr", "2g", 0, 0, 0.1861], ["Zr", "2g", 0, 0, 0.375], ["Cu", "2h", 0.5, 0.5, 0.0916], ["Cu", "2h", 0.5, 0.5, 0.2817]], "relaxed_in": "r²SCAN", "starting_structure": "a calculated one from the Alexandria database"}, "ground_state": {"method": "r²SCAN", "program": "our DFT code", "energy_above_hull_meV_per_atom": 49, "magnetic_order": "ferromagnetic", "kind_of_order_is_decided_in_this_method": false}, "notes_on_the_results": {"notes": ["Within 1.5 eV of the Fermi level the density of states, per eV and atom and averaged over about 0.1 eV, is highest (1.17) at +0.40 eV. Within 1.5 eV of the Fermi level it is lowest (0.64) at the Fermi level.", "The remaining notes are on the crystal's structure and ground state.", "The magnetic order is undecided, since the lowest states are too close to rank with confidence."]}, "run_times": {"this_property": ["Our DFT code, r²SCAN single point with density of states, 2 runs (10 atoms, 1,600-point k-mesh for the density of states, spin-polarised): 73 s (363 k-points) and 2.2 min (768 k-points) on 16 vCPUs (Intel Xeon)."]}}